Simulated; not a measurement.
{"step": "cyclo[C(CHCH3)CHCHCHCH]* → CH3CHC(CH)CHCHCH*", "face": "CoSi₂(111)", "about": "Part of a network of reactions for the thermal atomic layer deposition of CoSi2 on itself. The slab was cut from the crystal at rev-vdW-DF2's lattice (a = 5.349 Å), and is 10.7 Å thick, with its lowest 50% of atoms held and Si outermost. In rev-vdW-DF2 it had the lowest surface energy of 18 endings of 9 low-index faces that aren't polar, each in its smallest cell, at chemical potentials midway between those of the film's equilibria with its two neighbouring solids. In rev-vdW-DF2's tests of this slab with Cl, CO and an adatom, a finer k-mesh than the energies' moved an energy of adsorption by up to 0.02 eV (1.6%), a wider cell (where the site was the same) by 0.01 eV (1.2%), and more held layers by 0.09 eV (7.5%), where the percentages are of those energies' mean size.", "method": "Plane-wave PAW DFT in our DFT code. rev-vdW-DF2 made the structures and vibrations, from starts that learned potentials proposed, and r²SCAN+rVV10, optB88-vdW and RPBE are single points on those structures. optB88-vdW is close kin to rev-vdW-DF2, so their agreement shows little, and RPBE has no dispersion, so it binds large fragments too weakly. A star marks what is adsorbed. Each fragment is alone in its cell on a clean face, where a film that grows is crowded and rough. Energies are electronic, with no zero-point energy unless they say so. The slab is Co36Si72, with its lowest 54 atoms held, in a cell of 1.12 nm² by 27.5 Å, with a dipole correction. Its k-mesh is 2×2 shifted for structures and 3×3 shifted for energies, which are extrapolated from a Gaussian smearing of 0.2 eV. Each energy had a search for lower electronic states. rev-vdW-DF2's also tested for a magnet, and the other methods have spin only where it found one. Wavenumbers are with the slab held still, so by the reduced mass the stretch of a bond to one of its atoms is too low, by up to about half where that atom is much the lighter. Reactants and products are each at their lowest found, and apart, from runs that aren't among those timed here. Free molecules and solids were relaxed in rev-vdW-DF2 too, in cells and meshes of their own, and each method has one cutoff for them and the slab. Atoms count as bonded within 1.22 times the sum of their covalent radii plus 0.1 Å, and hollows of different stacking aren't told apart.", "search": "The learned potential PET-MAD began 18 scans and 40 guesses with the bonds half made, and refined the lowest, which it also tried at 24 other places. Another learned potential climbed from 32 copies of the lowest tops. DFT tried 2 of the lowest paths, and a lower one may exist. Moves between sites and conformers are taken to be faster than the step. One calculator jumped between all these structures, which is the likely cause of any warning on its trajectory's energy.", "known_errors": ["Against 15 barriers of small molecules on Ru, Rh, Ir and NiAl, derived from measurements (three are those of functionals that match molecular beams, one of them RPBE), the mean absolute error was 0.41 eV (46% of the mean size) in rev-vdW-DF2, 0.50 (55%) in r²SCAN+rVV10, 0.35 (39%) in optB88-vdW and 0.16 (18%) in RPBE. On average rev-vdW-DF2 put the 7 from the gas 0.56 eV (77%) too low, the 5 splittings on the surface 0.29 eV (31%) too low and the 3 recombinations 0.28 eV (22%) too high. In rev-vdW-DF2, 29 differences between them of over 0.2 eV (0.87 on average) were 58% off, and 86% had the right sign. So rev-vdW-DF2 missed our pass mark (0.2 eV and 25%, with differences under 50% off and 85% right in sign). RPBE met it. Trends between faces are barely tested. No measured case had a halogen, a precursor or a large ligand, or was on Mo or a silicide.", "A random 162 steps were searched again on PET-MAD alone, about three times as hard and from another seed. In rev-vdW-DF2 its top was over 0.1 eV lower (about 14% of a typical barrier) in 24, and that much higher in 11. Only 10 of the lower ones were converged saddles that lead to the products, and those were at most 0.5 eV lower.", "As a test of the program alone, VASP made r²SCAN+rVV10 single points on the same structures for 1099 steps of smaller fragments without spin. Its barriers differed from our DFT code's by a mean 0.004 eV (0.6% of their mean size), and by at most 0.03."], "outcome": "The top is a saddle that was converged on DFT's forces, with a negative curvature along its mode. DFT relaxations from its two sides gave the structures before and after it. Those could stop at 0.05 eV/Å, so either may be a shelf and no true minimum.", "top_above_the_reactants_eV": {"rev-vdW-DF2": 0.91, "r²SCAN+rVV10": 0.85, "optB88-vdW": 1.0, "RPBE": 1.07, "range": "0.22 eV, 23% of their mean size (0.15 eV without RPBE)"}, "top_above_the_free_molecule_eV": {"rev-vdW-DF2": -0.77, "r²SCAN+rVV10": -1.21, "optB88-vdW": -0.61, "RPBE": 0.84, "range": "2.05 eV, 239% of their mean size (0.60 eV without RPBE)", "signs": "differ, but only by RPBE's"}, "reaction_energy_eV": {"rev-vdW-DF2": 0.14, "r²SCAN+rVV10": 0.12, "optB88-vdW": 0.19, "RPBE": 0.34, "range": "0.22 eV, 111% of their mean size (0.07 eV without RPBE)", "signs": "agree"}, "rates": {"about": "By transition-state theory, at kT/h over the highest in free energy of the top and the two sides, with no tunnelling, diffusion or count of equivalent paths. Where two fragments meet, a constant is per site, and is to be multiplied by both coverages. The adsorbate's atoms vibrate harmonically on a rigid slab, with imaginary modes and those under 50 cm⁻¹ raised to that, which understates the entropy of what is loosely bound.", "°C": [200, 300, 400], "forward": {"rev-vdW-DF2_zero_point_change_to_the_top_eV": -0.08, "rev-vdW-DF2_prefactor_over_the_top_at_300_°C_per_s": "1.8e+12", "log10_rate_constant_per_s": {"rev-vdW-DF2": [3.4, 5.0, 6.1], "r²SCAN+rVV10": [4.0, 5.5, 6.5], "optB88-vdW": [2.4, 4.2, 5.4], "RPBE": [1.7, 3.6, 4.9], "range": [2.3, 1.9, 1.6], "range_without_RPBE": [1.6, 1.3, 1.1]}}, "backward": {"rev-vdW-DF2_zero_point_change_to_the_top_eV": -0.04, "rev-vdW-DF2_prefactor_over_the_top_at_300_°C_per_s": "1.4e+13", "log10_rate_constant_per_s": {"rev-vdW-DF2": [5.4, 6.8, 7.8], "r²SCAN+rVV10": [5.7, 7.1, 8.0], "optB88-vdW": [4.9, 6.4, 7.4], "RPBE": [5.7, 7.1, 8.0], "range": [0.8, 0.7, 0.6], "range_without_RPBE": [0.8, 0.7, 0.6]}}, "from_the_gas": {"about": "Of an ideal gas that is trapped at every collision, and then either leaves or takes this step, on 15 sites a nm².", "collisions_per_site_and_s_at_10_Pa": [8400.0, 7600.0, 7100.0], "log10_chance_per_collision": {"rev-vdW-DF2": [0.0, -0.1, -0.6], "r²SCAN+rVV10": [0.0, 0.0, 0.0], "optB88-vdW": [-0.2, -1.0, -1.7], "RPBE": [-15.3, -13.7, -12.5], "range": [15.3, 13.7, 12.5], "range_without_RPBE": [0.2, 1.0, 1.7]}}}, "in_rev-vdW-DF2": {"apart": {"cyclo[C(CHCH3)CHCHCHCH]*": "C to 1 Si (×2); C to 1 Co", "CH3CHC(CH)CHCHCH*": "C to 1 Co and 1 Si (×2); C to 1 Co; C to 1 Si"}, "along_the_path": {"before": {"eV_against_the_top_on_the_structures_mesh": -0.86, "parting_C12–C14_Å": 1.5, "bonded": "C to 1 Si (×3); C to 1 Co and 1 Si (×2)"}, "top": {"eV_against_the_top_on_the_structures_mesh": 0.0, "parting_C12–C14_Å": 2.21, "bonded": "C to 1 Si; C to 1 Co; C to 1 Co and 1 Si (×2)"}, "after": {"eV_against_the_top_on_the_structures_mesh": -0.6, "parting_C12–C14_Å": 2.88, "bonded": "C to 1 Si; C to 1 Co and 1 Si (×2)"}}, "at_the_top": {"bonds_to_the_slab_Å": {"C5–Si(s)": [1.97], "C10–Co(s)": [2.35], "C12–Si(s)": [1.91], "C12–Co(s)": [2.02], "C14–Si(s)": [1.99], "C14–Co(s)": [2.09]}, "own_bonds_Å": {"C1–C5": 1.52, "C5–C7": 1.48, "C7–C8": 1.37, "C8–C10": 1.44, "C10–C12": 1.43, "C7–C14": 1.48}, "bader_charge_e": -1.62, "bader_charges_e": {"C1": 0.03, "C5": -0.51, "C7": -0.02, "C8": -0.04, "C10": -0.11, "C12": -0.67, "C14": -0.57}, "work_function_eV": {"clean": 5.15, "with_it": 4.32}, "d_band_centre_of_the_bonded_atoms_when_clean_eV": -1.26, "largest_move_of_a_slab_atom_Å": 0.26, "wavenumbers_cm-1": "267i 88 139 148 207 222 245 274 338 394 466 515 534 585 640 677 751 793 803 855 857 923 977 996 1042 1057 1083 1104 1166 1178 1275 1321 1351 1356 1434 1443 1486 2927 2934 2968 2980 2984 3007 3031 3103", "structure_Å": "C1 0.00 0.00 2.86; H2 -0.16 -0.26 3.92; H3 0.92 0.59 2.78; H4 -0.83 0.65 2.53; C5 0.11 -1.25 2.00; H6 1.06 -1.79 2.17; C7 -1.04 -2.18 1.98; C8 -2.33 -1.76 2.21; H9 -2.55 -0.78 2.63; C10 -3.38 -2.66 1.83; H11 -4.36 -2.58 2.32; C12 -2.99 -3.94 1.32; H13 -3.36 -4.86 1.80; C14 -0.82 -3.51 1.37; H15 -0.40 -4.28 2.04; Si(s) 0.12 -0.95 0.06; Co(s) -3.73 -3.25 -0.42; Si(s) -1.80 -4.44 -0.09; Co(s) 0.02 -3.27 -0.53"}}, "notes": ["No barrier was sought between the gas and its adsorbed state."], "run_times": ["a search for a fragment's poses with the learned potential PET-MAD (123 atoms): 1,168 s on 16 vCPUs (AMD EPYC).", "a search for a step's saddles with the learned potential PET-MAD (123 atoms): 987 s on 16 vCPUs (Intel Xeon).", "rev-vdW-DF2 search for a saddle and its ends in our DFT code, with the learned potential PET-MAD choosing the steps (123 atoms): 1,015 s on 16 vCPUs (Intel Xeon).", "rev-vdW-DF2 relaxation of a slab in our DFT code (108 atoms): 32 s on 16 vCPUs (AMD EPYC).", "rev-vdW-DF2 single point on a slab in our DFT code, with a search for lower electronic states, 3 runs (108 to 123 atoms): 19 to 518 s each on 16 vCPUs (AMD EPYC, Intel Xeon).", "r²SCAN+rVV10 single point on a slab in our DFT code, with a search for lower electronic states, 2 runs (108 to 123 atoms): 115 to 325 s each on 16 vCPUs (AMD EPYC).", "optB88-vdW single point on a slab in our DFT code, with a search for lower electronic states, 2 runs (108 to 123 atoms): 45 to 139 s each on 16 vCPUs (AMD EPYC, Intel Xeon).", "RPBE single point on a slab in our DFT code, with a search for lower electronic states, 2 runs (108 to 123 atoms): 34 to 71 s each on 16 vCPUs (AMD EPYC, Intel Xeon).", "searches for saddles and their ends with a learned potential, and not DFT (123 atoms): 33 s on one shared H100.", "rev-vdW-DF2 force constants of an adsorbate by finite differences in our DFT code, 3 runs (123 atoms): 488 to 706 s each on 16 vCPUs (AMD EPYC, Intel Xeon)."]}